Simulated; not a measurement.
{"formula": "Pd6CuSb", "space_group": "P4/mmm", "property": "orbital make-up of the electronic states", "method": {"name": "r²SCAN, with Löwdin's projections of the states", "program": "our DFT code", "known_error": "In our tests on 61 crystals, our DFT code and VASP agreed within 0.05 eV on a centre and 1 point on a share nine times in ten, but another choice of orbitals often changes a share by 10 to 60% of itself, and typically moves a centre by 0.1 eV, or by 0.3 for an early metal's d and 0.7 for a metal's p."}, "notes": ["Our DFT code projects the states on free atoms' orbitals, made orthogonal by Löwdin's method, and our own script averages over energy, so counts and shares are approximate.", "A shell's centre is the mean energy of the middle 80% of its filled states, over all its element's atoms, and its marks are the means around their 10% and 90% points. Its count includes its share of the bonds, so a formally empty shell has one too.", "Energies are from the Fermi level, and states are counted down to −12 eV, or −17 for Sb 5s and Sb 5p. A shell may have gaps between its marks, so its centre is a mean and needn't be a level. Weight in a distant band can pull a mark far out, and the centre too.", "Densities of states are of both spins, and are converged to about 5%, except beside narrow peaks and in dips. Those at the Fermi level are averaged over about 0.1 eV, so beside a steep edge they take in its tail.", "The rest of the states lies in shells that aren't named, such as most elements' outer s, or in no orbital, as between the atoms. Most metals' empty p shells aren't projected on, so their neighbours' counts and shares take in part of that weight.", "These states are calculated without spin–orbit coupling, which would split Sb 5p."], "values": {"filled_shells": {"Pd 4d": {"electrons_per_atom": 9.4, "centre_eV": -2.66, "lower_mark_eV": -4.7, "upper_mark_eV": -0.7}, "Cu 3d": {"electrons_per_atom": 9.8, "centre_eV": -2.04, "lower_mark_eV": -3.5, "upper_mark_eV": -0.9}, "Sb 5s": {"electrons_per_atom": 1.6, "centre_eV": -9.96, "lower_mark_eV": -11.5, "upper_mark_eV": -1.6}, "Sb 5p": {"electrons_per_atom": 3.0, "centre_eV": -4.86, "lower_mark_eV": -6.4, "upper_mark_eV": -1.4}}, "states_at_the_fermi_level_per_eV_per_atom": 0.66, "mean_states_per_eV_per_atom_in_ranges_from_the_fermi_level": {"−1.5 to 0 eV": 1.48, "−0.3 to 0 eV": 1.13, "0 to 0.3 eV": 0.58, "0 to 1.5 eV": 0.35}, "shares_at_the_fermi_level_percent": {"Pd 4d": 71, "Cu 3d": 6, "Sb 5p": 5, "Sb 5s": 3, "the rest": 15}, "states_at_the_fermi_level_per_eV_per_atom_of_its_element": {"Pd 4d": 0.63, "Cu 3d": 0.31, "Sb 5s": 0.15, "Sb 5p": 0.26}}, "structure": {"cell": {"a": 4.022, "c": 7.507}, "sites": [["Pd", "1a", 0, 0, 0], ["Pd", "1b", 0, 0, 0.5], ["Pd", "4i", 0, 0.5, 0.2416], ["Cu", "1c", 0.5, 0.5, 0], ["Sb", "1d", 0.5, 0.5, 0.5]], "relaxed_in": "r²SCAN", "starting_structure": "a calculated one from the Alexandria database"}, "ground_state": {"method": "r²SCAN", "program": "our DFT code", "energy_above_hull_meV_per_atom": 50, "magnetic_order": "none"}, "notes_on_the_results": {"notes": ["Within 1.5 eV of the Fermi level the density of states, per eV and atom and averaged over about 0.1 eV, is highest (2.24) at −1.00 eV. Within 1.5 eV of the Fermi level it is lowest (0.21) at +0.80 eV.", "The remaining notes are on the crystal's structure and ground state.", "Another structure of this formula, one from Alexandria in space group C2/m, lies 32 meV per atom below the crystal."]}, "run_times": {"this_property": ["Our DFT code, r²SCAN single point with density of states (8 atoms, 405 k-points, 2,304-point k-mesh for the density of states): 68 s on 4 vCPUs (Intel Xeon)."]}}